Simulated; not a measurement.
{"formula": "InSn3", "space_group": "I4/mmm", "property": "electric field gradients and quadrupole couplings", "method": {"name": "r²SCAN", "program": "dft", "known_error": "In our tests on 74 crystals, 83 quadrupole couplings of various elements lay typically 10% from the measured ones, and within 25% four times in five, though small ones can be far off."}, "notes": ["The gradients are for atoms at rest. Vzz is the tensor's principal value of largest size. A coupling is the size of eQVzz/h, for the isotope's tabulated quadrupole moment Q (Stone, IAEA, INDC(NDS)-0833, 2021). A site's number counts its element's sites in the structure's order.", "Spin–orbit coupling is left out, which can move the gradients at and beside In and Sn. In our tests it moved some heavy elements' by next to nothing, and Bi's in Bi₂Se₃ by over half.", "The remaining notes are on the crystal's structure and ground state.", "r²SCAN puts grey tin, the reference for Sn, about 0.1 eV per atom too far below white tin, the metal (against the real difference in Mehl et al., arXiv:2010.07168). So a metal's formation energy can be about 0.1 eV too high for each Sn atom, as our fit to measured intermetallics also finds, with a wide scatter. That changes its energy above the hull only where elemental Sn is a competing phase."], "caution": "Some of these results are doubtful; see the notes after them.", "values": {"sites": {"In": {"Vzz_1e21_V_per_m2": -3.4, "asymmetry": 0.0, "Vzz_axis": "along c", "isotope": "115In", "quadrupole_coupling_size_MHz": 63.5, "highest_NQR_line_MHz": 10.6}, "Sn1": {"Vzz_1e21_V_per_m2": -1.31, "asymmetry": 0.0}, "Sn2": {"Vzz_1e21_V_per_m2": -3.3, "asymmetry": 0.0}}}, "structure": {"cell": {"a": 5.01, "c": 8.623}, "sites": [["In", "2a", 0, 0, 0], ["Sn", "2b", 0, 0, 0.5], ["Sn", "4d", 0, 0.5, 0.25]], "relaxed_in": "r²SCAN", "starting_structure": "a calculated one from the Alexandria database"}, "ground_state": {"method": "r²SCAN", "program": "dft", "energy_above_hull_meV_per_atom": 171, "magnetic_order": "none"}, "notes_on_the_results": {"notes": ["By Löwdin's projections, In's p orbital along the axis of Vzz holds 0.59 electrons, and the two across it 0.54 each on average. These counts move charge from anions to cations, so they compare only between sites with like neighbours, and to about 0.03 electron. In our tests an imbalance of under 0.2 electron followed the gradient poorly.", "At Sn1 and Sn2, a coarser mesh of k-points may change the gradient by up to a quarter, or by 0.04 × 10²¹ V/m² where it is small."]}, "run_times": {"this_property": ["r²SCAN single point with electric field gradients (4 atoms, 22×22×22 k-mesh): 13 s on 16 vCPUs (AMD EPYC).", "r²SCAN single point with electric field gradients (4 atoms, 3,888 k-points): 17 s on 4 vCPUs (AMD EPYC).", "r²SCAN single point (4 atoms, 2,025 k-points): 16 s on 4 vCPUs (AMD EPYC).", "Together these used 5.7 vCPU-minutes."]}}